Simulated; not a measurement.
{"material": "amorphous SiO₂/largely crystalline HfO₂ with an oxide layer of 50% Mg and 50% Po, at 10.9×10¹⁴ cations/cm²", "family": "thinner and thicker dipole layers between amorphous silica and largely crystalline hafnia", "design": {"dopant": "Mg", "codopant": "Po", "share": 50, "cations": 12}, "added_cations_1e14_per_cm2": {"Mg": 5.44, "Po": 5.44}, "method": "Learned potentials made this structure. NEP89 quenched the two films, and PET-MAD relaxed them, and then, with every mass set to 25 u, melted the middle of the stack at 5000 K, held it at 3200 K for 4.5 ps, cooled it to 1400 K in 9 ps and then to 100 K, and relaxed it. r²SCAN at 500 eV (PAW, Γ point, dipole correction) then relaxed it for up to 12 steps, towards 0.12 eV/Å. Atoms tagged 0 stayed where the potentials put them, and those tagged 2 moved as one body. The undoped stacks' and crystalline oxides' values were calculated beforehand in the DFT code, with the same PAW files. A threshold shift is the vacuum step of a blank, which is the same stack with a layer of HfO₂, less this stack's. The blank's layer has as many cations as this one. What HSE06 adds to the blank is taken from a blank with eight. No cell was tested for whether bonds still join the silica to the hafnia.", "check_against_measurements": "At this dose the method failed its check. With La, Al and Y, mean shifts from the blank were 0.37 V off, where predicting no shift gives 0.29, though the three came out in the measured order. From the stack with no layer, which wasn't the check's zero, they were 0.20 V off. The measured values were interpolated or scaled from other doses, and the other elements and quantities are unchecked at this one. Measured with Mg alone, in other stacks: −0.2 V (Ritzenthaler et al., ICICDT 2015) and −0.5 V (Sato et al., VLSI Symposium 2008), both at unknown doses. No measured shift was compared for Po.", "limits": "There is no silicon channel, gate metal or fixed charge, and the layer was put at the interface by hand. The potentials have no explicit long-range electrostatics. PET-MAD's energies favour large dipoles more than r²SCAN's do, so it probably exaggerates differences between layers. The slab's free faces can set its gap. The melt's height is fixed by an assumed volume for each oxide, which the added thickness mostly repeats.", "note": "This is one small glass. Its step scatters from glass to glass by 0.6 to 1.2 V, depending on the layer, so only the mean of many is a prediction. A state's shares are as the DFT code divides it among the atoms, and another division would give other shares.", "zero_of_the_shifts": "The blank only adds HfO₂ to HfO₂, which should shift nothing, yet its vacuum step lies 0.41 ± 0.05 V from that of the stack with no layer, for an unknown cause. So the zero of these shifts is unsure by about that much, and those from the blank were mostly more negative than the measured ones.", "threshold_shift_of_all_cells_V": {"mean": -0.661, "standard_error": 0.072, "cells": 127, "mean_from_the_stack_with_no_layer": -0.252}, "r2SCAN": {"vacuum_step_hafnia_less_silica_eV": 0.026, "slab_gap_eV": 3.082, "highest_filled_state_shares": {"O": 0.95, "Si": 0.0, "Hf": 0.04, "Po": 0.0, "Mg": 0.0}, "lowest_empty_state_shares": {"O": 0.5, "Si": 0.03, "Hf": 0.0, "Po": 0.47, "Mg": 0.0}, "threshold_shift_V": -2.113, "largest_force_left_eV_per_angstrom": 0.446, "dopants": {"Mg": {"effective_coordination_number": 4.29, "oxygen_bond_angstrom": 2.011, "share_of_its_oxygens_on_Si": 0.27, "share_of_its_oxygens_on_Hf": 0.64}, "Po": {"effective_coordination_number": 3.67, "oxygen_bond_angstrom": 2.082, "share_of_its_oxygens_on_Si": 0.47, "share_of_its_oxygens_on_Hf": 0.26}}, "Si_O_Si_bridges": 41, "oxygens_on_one_Si": 14, "O_O_bonds": 0}, "structure_from_the_learned_potentials": {"cell_angstrom": [10.5, 10.5, 30.0], "elements": "O O Si O Si O O O O O Si Si O O O O O O O Si O O Si O O O O O Si O O O O Si O Si O Si O O Si O O O Si O O O Si O Si Si Si Si Si O O O O O O O O O Si Si Si Si O Si O Si O O O Hf O O O O O O O Hf Hf O O O O O Hf Hf O O O O O O Hf Hf O O Hf O Hf O O Hf Hf O Hf Hf O O Hf O Hf O O Hf O O O O O O Hf O Hf O O Hf O O O Hf O Hf Hf O O Hf Hf O O O Po Mg Mg Po O O O O Po Po O O Mg O Mg O Po O Mg O O O Mg O O O Po O", "tags": "111011001000011111000100110010101011101010011011010000000011000001111111212212121112222111212211112111111221122112221222212122221122111211222112111111111111111111111111111111", "positions_angstrom": [[5.553, 4.748, 14.072], [10.465, 4.451, 9.817], [1.405, 0.76, 9.41], [2.556, 7.418, 8.792], [8.834, 8.608, 17.024], [8.186, 0.251, 14.689], [2.048, 0.667, 7.965], [3.734, 3.728, 6.032], [1.365, 9.694, 9.898], [0.396, 8.59, 7.748], [4.088, 7.032, 8.442], [5.14, 9.681, 6.913], [4.251, 5.845, 7.355], [9.082, 0.395, 19.173], [9.23, 7.516, 13.074], [8.577, 2.138, 10.858], [0.251, 7.52, 10.242], [2.464, 7.371, 13.585], [7.866, 5.01, 7.643], [4.957, 4.532, 6.716], [5.914, 10.472, 8.115], [8.312, 10.453, 9.304], [1.022, 4.642, 8.606], [4.654, 8.32, 7.652], [10.14, 9.422, 16.323], [6.366, 9.223, 10.396], [7.579, 8.41, 7.944], [7.849, 2.363, 8.382], [6.737, 3.636, 13.982], [9.134, 9.117, 5.871], [9.029, 4.591, 11.881], [1.551, 3.405, 7.694], [7.172, 4.238, 10.02], [1.189, 8.236, 9.096], [6.295, 10.464, 12.857], [0.098, 4.528, 11.489], [4.384, 8.898, 12.012], [7.139, 3.821, 8.462], [3.445, 5.462, 11.959], [9.204, 5.132, 5.5], [3.691, 5.026, 10.417], [6.347, 9.361, 5.838], [3.873, 10.435, 6.24], [2.355, 4.992, 9.5], [5.449, 10.02, 11.527], [7.524, 7.031, 5.757], [5.034, 7.848, 15.099], [10.418, 1.396, 9.227], [2.306, 0.413, 6.382], [2.345, 1.588, 10.41], [7.704, 5.474, 6.094], [7.001, 9.549, 8.938], [0.225, 5.644, 5.888], [2.143, 3.384, 6.152], [7.676, 8.526, 6.318], [5.615, 3.677, 7.933], [6.231, 4.824, 5.688], [2.024, 1.841, 5.648], [4.626, 6.246, 9.781], [4.815, 0.885, 10.907], [0.423, 7.21, 5.432], [0.58, 5.734, 7.481], [1.295, 9.807, 5.716], [1.266, 4.502, 5.323], [0.193, 8.676, 6.156], [2.308, 5.825, 13.042], [7.929, 3.576, 11.279], [8.807, 1.49, 9.396], [0.88, 5.75, 12.247], [6.684, 0.498, 14.355], [5.54, 0.025, 15.471], [3.722, 2.09, 11.171], [9.04, 6.837, 22.842], [3.635, 5.474, 20.888], [7.29, 9.59, 24.616], [5.543, 8.301, 24.236], [3.716, 0.209, 20.972], [2.044, 4.317, 22.653], [2.05, 7.758, 19.072], [3.794, 1.907, 24.675], [0.84, 3.215, 12.012], [1.929, 10.496, 18.912], [7.278, 0.167, 21.062], [9.046, 3.058, 24.241], [0.292, 0.473, 23.142], [5.548, 4.309, 22.656], [0.296, 1.907, 24.669], [5.579, 5.555, 19.12], [5.133, 8.224, 18.642], [5.152, 2.955, 18.617], [9.041, 8.302, 24.235], [8.934, 9.403, 20.507], [3.787, 9.591, 24.61], [7.291, 7.15, 24.663], [2.24, 1.588, 15.092], [0.033, 2.997, 20.447], [3.873, 2.959, 20.845], [8.823, 7.384, 15.867], [7.292, 5.718, 23.136], [5.487, 1.811, 16.742], [7.298, 8.23, 20.322], [2.091, 2.578, 19.086], [3.802, 1.488, 19.38], [0.349, 5.504, 21.0], [2.026, 9.224, 20.556], [3.789, 7.152, 24.662], [3.792, 4.347, 24.608], [2.028, 4.024, 20.546], [0.357, 1.356, 19.312], [0.288, 9.592, 24.607], [3.79, 5.72, 23.136], [5.596, 9.391, 20.421], [7.396, 3.026, 20.2], [7.296, 1.905, 24.677], [3.792, 0.473, 23.148], [0.294, 4.348, 24.604], [3.848, 6.833, 19.295], [5.546, 9.56, 22.658], [2.043, 6.84, 22.838], [5.546, 3.055, 24.243], [2.045, 1.587, 22.854], [7.407, 1.889, 17.187], [5.542, 6.834, 22.846], [2.098, 9.133, 15.666], [2.039, 9.563, 22.652], [9.044, 4.312, 22.653], [2.045, 3.059, 24.238], [5.545, 1.584, 22.861], [1.882, 0.403, 16.687], [7.256, 5.442, 21.072], [9.043, 1.588, 22.857], [7.294, 0.47, 23.149], [9.035, 5.545, 19.05], [0.159, 8.194, 20.687], [3.86, 8.214, 20.829], [2.041, 8.304, 24.232], [0.414, 0.207, 21.036], [5.615, 4.058, 20.465], [0.291, 5.722, 23.131], [7.296, 4.346, 24.611], [9.036, 9.563, 22.656], [8.935, 4.278, 20.574], [0.248, 6.729, 19.242], [0.292, 7.152, 24.658], [0.248, 1.424, 17.258], [4.244, 3.492, 10.489], [0.338, 7.977, 14.952], [5.249, 4.79, 17.312], [9.049, 1.393, 16.067], [3.743, 8.968, 14.055], [6.899, 3.232, 12.438], [3.684, 0.945, 17.314], [7.937, 4.438, 14.743], [7.445, 9.293, 17.165], [9.83, 8.803, 11.724], [0.985, 1.644, 13.409], [1.674, 5.164, 18.88], [6.542, 6.182, 16.733], [3.85, 3.498, 14.274], [6.301, 2.162, 14.597], [7.291, 6.6, 19.223], [4.519, 3.416, 16.114], [1.987, 4.901, 16.777], [10.076, 2.329, 14.559], [5.654, 8.814, 16.837], [0.766, 6.506, 16.798], [0.61, 9.467, 13.18], [9.352, 8.118, 18.497], [7.341, 1.335, 19.158], [3.616, 5.939, 17.286], [3.409, 2.294, 12.74], [2.404, 4.874, 14.355], [7.048, 6.377, 14.846], [5.577, 0.391, 19.046]]}, "structure_after_r2SCAN": {"cell_angstrom": [10.5, 10.5, 30.0], "elements": "O O Si O Si O O O O O Si Si O O O O O O O Si O O Si O O O O O Si O O O O Si O Si O Si O O Si O O O Si O O O Si O Si Si Si Si Si O O O O O O O O O Si Si Si Si O Si O Si O O O Hf O O O O O O O Hf Hf O O O O O Hf Hf O O O O O O Hf Hf O O Hf O Hf O O Hf Hf O Hf Hf O O Hf O Hf O O Hf O O O O O O Hf O Hf O O Hf O O O Hf O Hf Hf O O Hf Hf O O O Po Mg Mg Po O O O O Po Po O O Mg O Mg O Po O Mg O O O Mg O O O Po O", "tags": "111011001000011111000100110010101011101010011011010000000011000001111111212212121112222111212211112111111221122112221222212122221122111211222112111111111111111111111111111111", "positions_angstrom": [[5.236, 4.706, 14.072], [10.457, 4.263, 9.772], [1.388, 0.738, 9.412], [2.556, 7.418, 8.792], [8.398, 8.431, 16.732], [7.99, 0.337, 14.551], [2.048, 0.667, 7.965], [3.734, 3.728, 6.032], [1.359, 9.676, 9.893], [0.396, 8.59, 7.748], [4.088, 7.032, 8.442], [5.14, 9.681, 6.913], [4.251, 5.845, 7.355], [8.377, 0.026, 18.811], [8.839, 7.202, 12.832], [8.438, 2.116, 10.87], [0.227, 7.424, 10.136], [2.238, 7.366, 13.242], [7.866, 5.01, 7.643], [4.957, 4.532, 6.716], [5.914, 10.472, 8.115], [8.287, 10.456, 9.328], [1.022, 4.642, 8.606], [4.654, 8.32, 7.652], [9.82, 9.12, 16.117], [6.33, 9.133, 10.35], [7.579, 8.41, 7.944], [7.849, 2.363, 8.382], [6.507, 3.705, 13.906], [9.134, 9.117, 5.871], [8.959, 4.504, 11.838], [1.551, 3.405, 7.694], [7.125, 4.284, 9.992], [1.189, 8.236, 9.096], [6.306, 10.595, 12.609], [0.009, 4.303, 11.444], [4.34, 8.936, 12.022], [7.139, 3.821, 8.462], [3.403, 5.298, 11.94], [9.204, 5.132, 5.5], [3.688, 4.967, 10.366], [6.347, 9.361, 5.838], [3.873, 10.435, 6.24], [2.324, 5.016, 9.499], [5.377, 10.0, 11.414], [7.524, 7.031, 5.757], [4.548, 7.898, 15.048], [10.384, 1.368, 9.272], [2.306, 0.413, 6.382], [2.289, 1.628, 10.378], [7.704, 5.474, 6.094], [7.001, 9.549, 8.938], [0.225, 5.644, 5.888], [2.143, 3.384, 6.152], [7.676, 8.526, 6.318], [5.615, 3.677, 7.933], [6.231, 4.824, 5.688], [2.024, 1.841, 5.648], [4.608, 6.227, 9.786], [4.74, 0.776, 10.634], [0.423, 7.21, 5.432], [0.58, 5.734, 7.481], [1.295, 9.807, 5.716], [1.266, 4.502, 5.323], [0.193, 8.676, 6.156], [2.164, 5.798, 12.862], [7.796, 3.576, 11.259], [8.781, 1.488, 9.408], [0.799, 5.592, 12.017], [6.468, 0.566, 14.154], [5.2, 0.022, 15.07], [3.734, 2.015, 11.064], [8.312, 6.411, 22.463], [2.928, 5.054, 20.508], [6.562, 9.164, 24.236], [4.815, 7.875, 23.856], [3.049, -0.218, 20.564], [1.317, 3.891, 22.273], [1.346, 7.384, 18.702], [3.066, 1.481, 24.295], [0.586, 2.978, 12.152], [1.265, 10.131, 18.531], [6.525, -0.239, 20.649], [8.318, 2.632, 23.861], [-0.436, 0.047, 22.762], [4.82, 3.883, 22.276], [-0.432, 1.481, 24.29], [4.842, 5.107, 18.717], [4.535, 7.757, 18.345], [4.429, 2.488, 18.324], [8.313, 7.876, 23.855], [8.255, 8.999, 20.139], [3.06, 9.165, 24.231], [6.564, 6.724, 24.283], [1.189, 0.971, 14.577], [-0.702, 2.636, 20.05], [3.14, 2.521, 20.486], [8.454, 7.212, 15.579], [6.564, 5.292, 22.756], [4.833, 1.645, 16.466], [6.636, 7.826, 19.937], [1.398, 2.187, 18.718], [3.072, 1.071, 18.996], [-0.352, 5.094, 20.614], [1.332, 8.817, 20.192], [3.061, 6.726, 24.282], [3.064, 3.921, 24.228], [1.328, 3.626, 20.173], [-0.352, 0.981, 19.005], [-0.44, 9.166, 24.227], [3.062, 5.294, 22.756], [4.9, 8.954, 20.073], [6.666, 2.636, 19.888], [6.568, 1.479, 24.297], [3.065, 0.047, 22.768], [-0.434, 3.922, 24.224], [3.145, 6.428, 18.943], [4.818, 9.134, 22.278], [1.315, 6.414, 22.458], [4.818, 2.629, 23.863], [1.317, 1.161, 22.474], [6.719, 1.743, 17.06], [4.814, 6.408, 22.466], [1.715, 8.755, 15.465], [1.312, 9.137, 22.273], [8.316, 3.886, 22.273], [1.317, 2.633, 23.859], [4.817, 1.158, 22.481], [1.143, 0.029, 16.376], [6.515, 5.053, 20.679], [8.315, 1.162, 22.477], [6.566, 0.044, 22.77], [8.34, 5.207, 18.673], [-0.519, 7.771, 20.39], [3.151, 7.789, 20.469], [1.313, 7.878, 23.852], [-0.286, -0.217, 20.651], [4.882, 3.656, 20.107], [-0.437, 5.296, 22.751], [6.569, 3.92, 24.231], [8.308, 9.137, 22.276], [8.18, 3.92, 20.201], [-0.436, 6.331, 18.946], [-0.435, 6.726, 24.278], [-0.42, 1.162, 16.973], [4.226, 3.436, 10.353], [0.01, 7.639, 14.757], [4.682, 4.722, 16.798], [8.394, 1.6, 16.053], [3.356, 9.006, 13.907], [6.686, 3.326, 12.354], [3.0, 0.652, 16.806], [7.656, 4.655, 14.544], [6.973, 9.062, 16.666], [9.475, 8.464, 11.506], [-0.36, 1.5, 13.369], [1.056, 4.81, 18.476], [6.146, 6.015, 16.575], [3.606, 3.566, 13.886], [6.152, 2.214, 14.499], [6.537, 6.245, 18.726], [3.875, 3.226, 15.799], [1.459, 4.539, 16.385], [9.36, 2.724, 14.665], [5.078, 8.905, 16.826], [0.222, 6.113, 16.296], [0.144, 9.274, 12.898], [8.769, 7.851, 18.197], [6.61, 0.928, 18.9], [2.984, 5.704, 16.867], [3.649, 2.151, 12.63], [2.134, 4.865, 14.183], [6.637, 6.464, 14.736], [4.874, -0.142, 18.485]]}, "run_times": ["melt and quench of 2 cells with the learned potential PET-MAD, 64 runs (174 atoms): 2,159 to 5,844 s each on 4 vCPUs (AMD EPYC, Intel Xeon).", "r²SCAN relaxation, 128 runs (174 atoms): 508 to 2,954 s each on 16 vCPUs (AMD EPYC, Intel Xeon).", "HSE06 single point, 4 runs (174 atoms): 959 to 1,443 s each on 16 vCPUs (AMD EPYC)."]}